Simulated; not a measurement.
{"series": "Core levels after adsorption of the compounds MMe3 on bare MgO(100)", "what_changes": "the central atom M", "about": "These values are gathered from the members' own records, and the series may have further members that aren't given here. A pair of members is compared in the methods that have both. The methods disagree on it if two put it in opposite orders, each by more than any stated margin, and it's otherwise too close to tell if one is within that margin. Signs are counted likewise. A percentage is null where the mean size is within the margin. Agreement between methods doesn't show that they're right.", "quantities": [{"quantity": "shift of the named atom's line from the free molecule's, in eV", "methods_and_checks": ["Plane-wave PAW DFT in VASP 6.6.1, as the difference of total energies with and without a core hole, corrected on a surface for the hole's periodic images. Each functional takes the same structure, which r²SCAN+rVV10 in our DFT code relaxed, mostly from a learned potential's proposal. Each element's binding energies are tied to one measured line, so the functionals' agreement on their size shows little, and it's their changes between members that test them. The runs have a frozen core, and on our test molecules r²SCAN's 2p shifts of Al, Si, P and S were on average 6 to 7% larger than all-electron PySCF's, by up to 0.6 eV, and some metals' were off by as large a share or more. A small shift whose initial- and final-state parts nearly cancel can be off by a larger one. A member with unlike atoms of an element gives the sort that its note names. Unless the quantity names an element, that atom can be of another element from one member to the next, as the one that binds comes first. Outside metals each face has its own zero, its vacuum level, so a change of binding energy between faces includes that of their potentials, and spectra wouldn't show it as it stands. Members can differ in their site and coverage, and their own records have the known errors."], "members": [{"member": "AlMe3", "note": "2p3/2 of Al in AlMe3, bonded to 3 C, and to O of the surface; counted from free AlMe3's Al bonded to 3 C; its sort is unchecked against measurements", "r²SCAN": -2.46, "HSE06": -2.55, "PBEsol": -2.51}, {"member": "GaMe3", "note": "2p3/2 of Ga in GaMe3, bonded to 3 C, and to O of the surface; counted from free GaMe3's Ga bonded to 3 C; its sort is unchecked against measurements", "r²SCAN": -2.22, "HSE06": -2.26, "PBEsol": -2.23}, {"member": "InMe3", "note": "3d5/2 of In in InMe3, bonded to 3 C, and to O of the surface; counted from free InMe3's In bonded to 3 C; its sort is unchecked against measurements", "r²SCAN": -2.02, "HSE06": -2.06, "PBEsol": -2.04}], "agreement": {"margin": 0.1, "all methods": {"on_each_member's_sign": {"agree": 3, "disagree": 0}, "on_each_pair's_order": {"agree": 3, "disagree": 0}}, "HSE06 against r²SCAN": {"on_each_member's_sign": {"agree": 3, "disagree": 0}, "on_each_pair's_order": {"agree": 3, "disagree": 0}, "mean_difference": -0.0567, "mean_absolute_difference_as_percent_of_the_mean_size": 2.5, "mean_absolute_difference_in_changes_between_members_as_percent_of_their_mean_size": 11.4}, "PBEsol against r²SCAN": {"on_each_member's_sign": {"agree": 3, "disagree": 0}, "on_each_pair's_order": {"agree": 3, "disagree": 0}, "mean_difference": -0.0267, "mean_absolute_difference_as_percent_of_the_mean_size": 1.2, "mean_absolute_difference_in_changes_between_members_as_percent_of_their_mean_size": 9.1}}}, {"quantity": "C 1s binding energy from the clean face's vacuum level, in eV", "methods_and_checks": ["Plane-wave PAW DFT in VASP 6.6.1, as the difference of total energies with and without a core hole, corrected on a surface for the hole's periodic images. Each functional takes the same structure, which r²SCAN+rVV10 in our DFT code relaxed, mostly from a learned potential's proposal. Each element's binding energies are tied to one measured line, so the functionals' agreement on their size shows little, and it's their changes between members that test them. The runs have a frozen core, and on our test molecules r²SCAN's 2p shifts of Al, Si, P and S were on average 6 to 7% larger than all-electron PySCF's, by up to 0.6 eV, and some metals' were off by as large a share or more. A small shift whose initial- and final-state parts nearly cancel can be off by a larger one. A member with unlike atoms of an element gives the sort that its note names. Unless the quantity names an element, that atom can be of another element from one member to the next, as the one that binds comes first. Outside metals each face has its own zero, its vacuum level, so a change of binding energy between faces includes that of their potentials, and spectra wouldn't show it as it stands. Members can differ in their site and coverage, and their own records have the known errors."], "members": [{"member": "AlMe3", "note": "1s of C in AlMe3, bonded to 3 H and Al, and to Mg of the surface; its sort is unchecked against measurements", "r²SCAN": 287.76, "HSE06": 287.74, "PBEsol": 287.85}, {"member": "GaMe3", "note": "1s of C in GaMe3, bonded to 3 H and Ga; its sort is unchecked against measurements", "r²SCAN": 288.08, "HSE06": 288.07, "PBEsol": 288.16}, {"member": "InMe3", "note": "1s of C in InMe3, bonded to 3 H and In; its sort is unchecked against measurements", "r²SCAN": 288.0, "HSE06": 288.0, "PBEsol": 288.09}], "agreement": {"margin": 0.1, "all methods": {"on_each_member's_sign": {"agree": 3, "disagree": 0}, "on_each_pair's_order": {"agree": 2, "disagree": 0, "too_close_to_tell": 1}}, "HSE06 against r²SCAN": {"on_each_member's_sign": {"agree": 3, "disagree": 0}, "on_each_pair's_order": {"agree": 2, "disagree": 0, "too_close_to_tell": 1}, "mean_difference": -0.01, "mean_absolute_difference_as_percent_of_the_mean_size": 0.0, "mean_absolute_difference_in_changes_between_members_as_percent_of_their_mean_size": 6.2}, "PBEsol against r²SCAN": {"on_each_member's_sign": {"agree": 3, "disagree": 0}, "on_each_pair's_order": {"agree": 2, "disagree": 0, "too_close_to_tell": 1}, "mean_difference": 0.0867, "mean_absolute_difference_as_percent_of_the_mean_size": 0.0, "mean_absolute_difference_in_changes_between_members_as_percent_of_their_mean_size": 3.1}}}, {"quantity": "shift from the substrate's own line, of a surface atom that the species has changed, in eV", "methods_and_checks": ["Plane-wave PAW DFT in VASP 6.6.1, as the difference of total energies with and without a core hole, corrected on a surface for the hole's periodic images. Each functional takes the same structure, which r²SCAN+rVV10 in our DFT code relaxed, mostly from a learned potential's proposal. Each element's binding energies are tied to one measured line, so the functionals' agreement on their size shows little, and it's their changes between members that test them. The runs have a frozen core, and on our test molecules r²SCAN's 2p shifts of Al, Si, P and S were on average 6 to 7% larger than all-electron PySCF's, by up to 0.6 eV, and some metals' were off by as large a share or more. A small shift whose initial- and final-state parts nearly cancel can be off by a larger one. A member with unlike atoms of an element gives the sort that its note names. Unless the quantity names an element, that atom can be of another element from one member to the next, as the one that binds comes first. Outside metals each face has its own zero, its vacuum level, so a change of binding energy between faces includes that of their potentials, and spectra wouldn't show it as it stands. Members can differ in their site and coverage, and their own records have the known errors."], "members": [{"member": "AlMe3", "note": "2p3/2 of surface Mg bonded to 5 O, and to C of the species; its sort is unchecked against measurements", "r²SCAN": 0.68, "HSE06": 0.71, "PBEsol": 0.65}, {"member": "GaMe3", "note": "1s of surface O bonded to 5 Mg, and to Ga of the species; its sort is unchecked against measurements", "r²SCAN": 0.56, "HSE06": 0.6, "PBEsol": 0.53}, {"member": "InMe3", "note": "1s of surface O bonded to 5 Mg, and to In of the species; its sort is unchecked against measurements", "r²SCAN": 0.31, "HSE06": 0.35, "PBEsol": 0.29}], "agreement": {"margin": 0.1, "all methods": {"on_each_member's_sign": {"agree": 3, "disagree": 0}, "on_each_pair's_order": {"agree": 3, "disagree": 0}}, "HSE06 against r²SCAN": {"on_each_member's_sign": {"agree": 3, "disagree": 0}, "on_each_pair's_order": {"agree": 3, "disagree": 0}, "mean_difference": 0.0367, "mean_absolute_difference_as_percent_of_the_mean_size": 7.1, "mean_absolute_difference_in_changes_between_members_as_percent_of_their_mean_size": 2.7}, "PBEsol against r²SCAN": {"on_each_member's_sign": {"agree": 3, "disagree": 0}, "on_each_pair's_order": {"agree": 3, "disagree": 0}, "mean_difference": -0.0267, "mean_absolute_difference_as_percent_of_the_mean_size": 5.2, "mean_absolute_difference_in_changes_between_members_as_percent_of_their_mean_size": 2.7}}}]}